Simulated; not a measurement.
{"subject": "Segregation of H as an interstitial to the (103)[010] symmetric tilt boundary of WSi2 (C11b)", "series": ["Guests as interstitials at the (103)[010] symmetric tilt boundary of WSi2 (C11b), in which the guest changes", "H as an interstitial at the grain boundaries of WSi2 (C11b), in which the boundary changes"], "method": "Plane-wave PAW r²SCAN, at a cutoff of 510 eV, with no spin–orbit coupling, zero-point energy or entropy. The periodic cell has 210 sites and one guest for every 1.00 nm² of the boundary, 10.1 Å from its images. Its size is fixed, and its second boundary, whose atoms are held, is 14.2 Å away. The learned potential PET-MAD proposed forms at the boundary from 66 starts. r²SCAN relaxed 15 of those forms, mostly the likeliest to be lowest. The perfect crystal, in a cell of 81 sites, was searched likewise. Throughout, the perfect crystal included, the guest is an added atom. It may prefer another sort of site, which isn't compared here. A guest beside a vacancy wasn't tried, and a large one may lie lower there. Relaxations ran to 0.015 eV/Å, looser than the program's default, on 4 k-points with a Gaussian smearing of 0.25 eV. Each energy is a single point on 19 k-points, at a smearing of 0.15 eV, with a search for lower electronic states, extrapolated to no smearing. In those the program solves a few k-points and interpolates to the rest, which isn't its default, and the search's trials take a coarser mesh. The other cells' meshes are about as dense. The other methods are such single points on r²SCAN's lowest structures, scaled to their own volume of WSi2: PBEsol (480 eV, lengths × 0.9988) and RPBE (480 eV, lengths × 1.011). Neighbours are an element's atoms up to 1.25 times as far as its nearest. A segregation energy is a form's energy less that of the guest's lowest form in the perfect crystal, so a negative one means that the boundary binds it. The perfect crystal's lowest form was also relaxed in r²SCAN in a cell of 432 sites. That changes its lowest energy by -0.05 eV in r²SCAN, -0.03 eV in PBEsol and -0.03 eV in RPBE, and the segregation energies count from there. Whether the guest would dissolve or precipitate isn't tested.", "known_errors": "In our tests on 6 cases in conducting compounds, twice the area moved the lowest segregation energy by 0.03 eV on average (3% of the mean size, and at most 0.05 eV), and the change in the work of separation by 0.02 eV on average (2% of the mean size, and at most 0.03 eV). Harder searches on other potentials found a form over 0.05 eV lower, in the bulk or at the boundary, in 1 of 20 random cases, and on the faces in 1 of 20. The wider cells were of NiAl, RuAl and TiN, the searches were in those, ZrN and TaN, and neither had a silicide or an antisite. An added guest in a conducting compound has many forms. In MoSi2 and WSi2 a defect's energy can converge slowly with the cell's size. So a weak binding's sign may differ at a lower coverage. ", "lab_check": "Too few measurements could be compared to pass or fail our segregation energies in conducting compounds. Against the only one, a loosely measured free energy in NiAl, r²SCAN bound the guest too strongly, by 438% of the measured size.", "clean_boundary": {"method": "r²SCAN", "crystal": "C11b", "disorientation_deg": 78.16, "energy_J_m2": 0.89, "excess_volume_A": 0.03, "work_of_separation_J_m2": 4.23, "roomiest_hole_radius_A": 1.75, "roomiest_hole_radius_in_the_bulk_A": 1.74, "repeat_in_coincidence_cells": 1, "found_by": "A search of 1,704 trials on interatomic potentials, ranked by the learned PET-MAD, varied the grains' slide, the boundary's number of atoms and its repeat, at the crystal's composition. r²SCAN relaxed the lowest candidates, and this is the lowest of those that ended soundly, or the simplest that ties with it."}, "in_the_perfect_crystal": [{"form": "interstitial", "r²SCAN": {"nearest_site_of_the_clean_cell_A": 1.65, "guest_to_neighbours_A": {"Si": [1.8, 1.8], "W": [1.85, 1.85]}, "guest_Voronoi_volume_A3": 7.7, "largest_move_of_the_host_A": 0.15, "guest_Bader_charge_e": -0.64}}], "at_the_boundary": [{"form": "interstitial, 3.3 Å from the plane", "such_places_per_nm2": 10.05, "r²SCAN": {"nearest_site_of_the_clean_cell_A": 1.62, "guest_to_neighbours_A": {"Si": [1.8, 1.83], "W": [1.85, 1.86]}, "guest_Voronoi_volume_A3": 7.8, "largest_move_of_the_host_A": 0.18, "guest_Bader_charge_e": -0.62, "segregation_energy_eV": -0.08}}, {"form": "interstitial, 3.8 Å from the plane", "such_places_per_nm2": 10.05, "r²SCAN": {"nearest_site_of_the_clean_cell_A": 1.65, "guest_to_neighbours_A": {"Si": [1.8, 1.8], "W": [1.84, 1.85]}, "guest_Voronoi_volume_A3": 7.7, "largest_move_of_the_host_A": 0.15, "guest_Bader_charge_e": -0.64, "segregation_energy_eV": -0.05}}, {"form": "interstitial, 0.5 Å from the plane", "such_places_per_nm2": 10.05, "r²SCAN": {"nearest_site_of_the_clean_cell_A": 1.67, "guest_to_neighbours_A": {"W": [1.76, 1.83], "Si": [1.85, 1.85]}, "guest_Voronoi_volume_A3": 7.8, "largest_move_of_the_host_A": 0.15, "guest_Bader_charge_e": -0.57, "segregation_energy_eV": -0.03}}, {"form": "interstitial, 2.4 Å from the plane", "such_places_per_nm2": 10.05, "r²SCAN": {"nearest_site_of_the_clean_cell_A": 1.65, "guest_to_neighbours_A": {"Si": [1.81, 1.81], "W": [1.84, 1.86]}, "guest_Voronoi_volume_A3": 7.7, "largest_move_of_the_host_A": 0.15, "guest_Bader_charge_e": -0.64, "segregation_energy_eV": -0.03}}, {"form": "interstitial, 2.7 Å from the plane", "such_places_per_nm2": 10.05, "r²SCAN": {"nearest_site_of_the_clean_cell_A": 1.64, "guest_to_neighbours_A": {"Si": [1.79, 1.81], "W": [1.85, 1.85]}, "guest_Voronoi_volume_A3": 7.7, "largest_move_of_the_host_A": 0.15, "guest_Bader_charge_e": -0.65, "segregation_energy_eV": -0.03}}, {"form": "interstitial, 1.5 Å from the plane", "such_places_per_nm2": 10.05, "r²SCAN": {"nearest_site_of_the_clean_cell_A": 1.53, "guest_to_neighbours_A": {"Si": [1.71, 1.93], "W": [1.84, 1.84]}, "guest_Voronoi_volume_A3": 7.7, "largest_move_of_the_host_A": 0.18, "guest_Bader_charge_e": -0.65, "segregation_energy_eV": 0.01}}], "lowest_form": {"segregation_energy_eV": {"r²SCAN": -0.08, "PBEsol": -0.13, "RPBE": -0.16}, "agreement": "The methods agree on the sign. In r²SCAN, PBEsol and RPBE the boundary binds the guest. They span 0.08 eV, or 50% of the largest."}, "cohesion": {"method": "The cell is parted at the weakest cut that was found for the clean boundary (others may be as weak) by 13 Å of vacuum, with a dipole correction, and relaxed. The change in the work of separation is the guest's energy on the faces less that in its lowest form at the boundary (Rice and Wang's measure), so a positive one strengthens it and a negative one embrittles it. This is ideal brittle parting, with no plasticity, and it matters only as far as the guest gathers there. r²SCAN relaxed 6 of the potential's forms on the faces.", "lab_check": "Too few measurements could be compared to pass or fail our changes to cohesion in conducting compounds. r²SCAN had the right sign for 0 of 2 guests that mechanical tests find to strengthen NiAl's boundaries, or for 2 of 2 with the guest left where the cut finds it. No other compound was checked.", "with_the_guest_in_its_lowest_form_on_or_just_under_either_face": {"form": "added, 1.6 Å beyond the outermost plane of a face that ends in Si and W", "r²SCAN": {"guest_to_neighbours_A": {"W": [1.74]}, "largest_move_of_the_host_A": 0.09, "guest_Bader_charge_e": -0.36, "change_in_work_function_eV": 0.14, "segregation_energy_eV": -1.76}, "change_in_work_of_separation_eV_per_guest": {"r²SCAN": -1.68, "PBEsol": -1.47, "RPBE": -1.54}, "at_this_coverage": {"r²SCAN": {"J_m2": -0.27, "percent_of_the_clean_work": -6.4}}, "agreement": "The methods agree on the sign. In r²SCAN, PBEsol and RPBE it lowers the work of separation of the boundary. They span 0.21 eV, or 12% of the largest."}, "with_the_guest_left_where_that_cut_finds_it": "That cut misses the guest, which stays 1.1 Å under a face."}, "structure": {"about": "The lowest form at the boundary, relaxed in r²SCAN, in Å, from the guest outwards. The boundary is normal to z.", "cell": [[8.029, -6.199, 0.0], [8.029, 6.199, 0.0], [0.0, 0.0, 28.349]], "atoms": "H 0.00 0.00 0.00; Si 0.00 -1.07 1.45; Si 0.00 1.65 -0.80; W -1.61 -0.54 -0.74; W 1.61 -0.54 -0.74; Si -1.63 1.13 1.31; Si 1.63 1.13 1.31; Si 0.00 -2.61 -0.74; Si 0.00 -0.10 -2.77; W 0.00 0.68 3.32; W 0.00 3.18 1.26; Si -3.21 -0.97 1.30; Si 3.22 -0.97 1.30; Si -3.21 1.53 -0.75; Si 3.21 1.53 -0.75; W -1.61 -3.02 1.27; W 1.61 -3.02 1.27; W -1.61 1.96 -2.76; W 1.61 1.96 -2.76; Si -1.61 -2.18 -2.78; Si 1.61 -2.18 -2.77; Si -1.63 -1.37 3.35; Si 1.63 -1.37 3.35; Si -1.63 3.63 -0.73; Si 1.63 3.63 -0.73; Si -3.21 -2.60 -0.74; Si 3.21 -2.59 -0.74; Si -3.21 -0.10 -2.76; Si 3.21 -0.10 -2.76; Si -1.61 2.72 3.33; Si 1.61 2.72 3.33; W -3.21 0.69 3.32; W 3.21 0.69 3.32; W -3.21 3.18 1.27; W 3.21 3.18 1.27; Si 0.00 -3.48 3.33; Si 0.00 4.03 -2.78; W -4.81 -0.53 -0.74; W 4.81 -0.53 -0.74; Si -1.61 -4.68 -0.75; Si 1.61 -4.68 -0.75; W 0.00 -4.24 -2.76; Si -1.61 0.32 -4.80; Si 1.61 0.32 -4.80; W 0.00 -1.74 -4.78; Si -4.81 1.12 1.30; Si 4.82 1.12 1.30; Si 0.00 -5.08 1.29; Si 0.00 2.40 -4.78; Si 0.00 -0.97 5.36; Si -1.61 1.12 5.36; Si 1.61 1.12 5.36; W 0.00 5.67 -0.74; Si -3.21 -3.48 3.33; Si 3.21 -3.48 3.33; Si 0.00 4.84 3.32; W -4.81 1.96 -2.76; W 4.82 1.96 -2.76; Si -4.81 -2.18 -2.77; Si 4.82 -2.18 -2.77; Si -4.82 -1.36 3.33; Si 4.82 -1.36 3.33; W -3.21 -1.74 -4.78; W 3.21 -1.74 -4.78; W 0.00 3.18 5.37; Si -3.21 2.40 -4.78; Si 3.22 2.40 -4.78; Si -1.60 -3.80 -4.78; Si 1.61 -3.80 -4.78; Si -3.22 -0.96 5.36; Si 3.22 -0.96 5.36; W -1.61 -3.02 5.38; W 1.61 -3.02 5.38; Si -6.42 -0.96 1.30; Si 6.43 -0.96 1.30; W -1.61 4.45 -4.78; W 1.61 4.45 -4.78; Si -4.82 0.32 -4.80; Si 4.82 0.32 -4.80; W 0.00 0.75 -6.80; Si -6.42 -0.10 -2.75; Si 6.42 -0.10 -2.75; W -3.21 3.18 5.37; W 3.21 3.18 5.37; Si -1.60 -1.31 -6.80; Si 1.61 -1.31 -6.80; W -6.42 0.70 3.32; W 6.42 0.70 3.32; Si -4.82 1.12 5.36; Si 4.82 1.12 5.36; Si 0.00 -5.08 5.36; Si -1.60 2.81 -6.81; Si 1.61 2.81 -6.81; Si 0.00 1.52 7.39; W -3.21 0.75 -6.81; W 3.21 0.75 -6.81; W -1.60 -0.53 7.38; W 1.61 -0.53 7.38; Si 0.00 -5.88 -4.80; Si 0.00 -3.39 -6.81; Si 0.00 -2.59 7.38; Si -3.21 1.52 7.39; Si 3.21 1.52 7.39; Si -3.21 -3.39 -6.81; Si 3.21 -3.39 -6.81; Si -1.60 3.61 7.38; Si 1.61 3.61 7.38; Si 0.00 4.89 -6.80; Si -6.42 -0.96 5.35; Si 6.42 -0.96 5.35; Si -4.82 -1.31 -6.80; Si 4.82 -1.31 -6.80; Si -3.21 -2.59 7.38; Si 3.21 -2.59 7.38; W -4.82 -0.53 7.38; W 4.82 -0.53 7.38; Si 0.00 -0.91 -8.83; Si -1.60 -4.68 7.39; Si 1.61 -4.68 7.39; Si -1.60 1.18 -8.83; Si 1.61 1.18 -8.83; W 0.00 5.66 7.38; W 0.00 3.23 -8.81; W -6.42 0.75 -6.80; W 6.42 0.75 -6.80; Si 0.00 -0.10 9.39; W 1.61 -2.97 -8.81; W -1.61 -2.97 -8.81; Si -3.21 -0.91 -8.83; Si 3.21 -0.91 -8.83; W -1.60 1.96 9.40; W 1.61 1.96 9.40; Si -1.60 -2.18 9.41; Si 1.61 -2.18 9.41; W -3.21 3.23 -8.81; W 3.21 3.23 -8.81; Si -3.21 -0.10 9.39; Si 3.21 -0.10 9.39; Si -4.82 1.18 -8.83; Si 4.82 1.18 -8.83; Si 0.00 -5.02 -8.83; Si 0.00 4.02 9.41; W 0.00 -4.24 9.40; W -4.82 1.96 9.40; W 4.82 1.96 9.40; Si -4.82 -2.18 9.41; Si 4.82 -2.18 9.41; Si -6.42 -0.91 -8.83; Si 6.42 -0.91 -8.83; Si 0.00 1.57 -10.86; W -1.60 -0.48 -10.86; W 1.61 -0.48 -10.86; Si 0.00 -2.50 -10.86; Si -6.42 -0.10 9.39; Si 6.43 -0.10 9.39; Si -3.21 1.57 -10.86; Si 3.21 1.57 -10.86; Si -1.60 0.31 11.43; Si 1.61 0.31 11.43; W 0.00 -1.75 11.42; Si -1.60 3.70 -10.86; Si 1.61 3.70 -10.86; Si -3.21 -2.50 -10.86; Si 3.21 -2.50 -10.86; Si 0.00 2.39 11.41; W -4.82 -0.48 -10.86; W 4.82 -0.48 -10.86; Si -1.60 -4.63 -10.86; Si 1.61 -4.63 -10.86; W -3.21 -1.75 11.42; W 3.21 -1.75 11.42; Si -3.21 2.39 11.41; Si 3.21 2.39 11.41; Si -1.60 -3.81 11.41; Si 1.61 -3.81 11.41; W 0.00 5.72 -10.86; W -1.60 4.45 11.42; W 1.61 4.45 11.42; Si -4.82 0.31 11.43; Si 4.82 0.31 11.43; Si 0.00 -5.89 11.43; Si 0.00 -0.91 -12.88; Si -1.60 1.18 -12.88; Si 1.61 1.18 -12.88; W 0.00 3.23 -12.90; Si -3.21 -0.91 -12.88; Si 3.21 -0.91 -12.88; W -1.60 -2.97 -12.90; W 1.61 -2.97 -12.90; W 0.00 0.75 13.44; Si -1.60 -1.31 13.43; Si 1.61 -1.31 13.43; W -3.21 3.23 -12.90; W 3.21 3.23 -12.90; Si -4.82 1.18 -12.88; Si 4.82 1.18 -12.88; Si 0.00 -5.02 -12.88; Si -1.60 2.80 13.45; Si 1.61 2.80 13.45; W -3.21 0.75 13.44; W 3.21 0.75 13.44; Si 0.00 -3.40 13.45; Si -3.21 -3.40 13.45; Si 3.21 -3.40 13.45; Si 0.00 4.89 13.43; Si -4.82 -1.31 13.43; Si 4.82 -1.31 13.43; Si -6.42 -0.91 -12.88; Si 6.42 -0.91 -12.88; W -6.42 0.75 13.44; W 6.42 0.75 13.44"}, "run_times": ["relaxations with the learned potential PET-MAD, which propose the guest's sites, 3 runs (81 to 210 atoms): 132 to 683 s each on 16 vCPUs (AMD EPYC, Intel Xeon).", "r²SCAN relaxation, 5 runs (81 to 82 atoms): 79 to 201 s each on 8 vCPUs (AMD EPYC, Intel Xeon).", "r²SCAN single point, with a search for lower electronic states, in the DFT code, 4 runs (81 to 82 atoms): 246 to 464 s each on 8 vCPUs (AMD EPYC).", "PBEsol stresses of the perfect crystal, for its lattice, in the DFT code (3 atoms): 22 s on 16 vCPUs (AMD EPYC).", "PBEsol single point, with a search for lower electronic states, in the DFT code, 4 runs (81 to 82 atoms): 121 to 263 s each on 8 vCPUs (AMD EPYC, Intel Xeon).", "RPBE stresses of the perfect crystal, for its lattice, in the DFT code (3 atoms): 25 s on 16 vCPUs (AMD EPYC).", "RPBE single point, with a search for lower electronic states, in the DFT code, 4 runs (81 to 82 atoms): 132 to 252 s each on 8 vCPUs (AMD EPYC).", "r²SCAN relaxation, 13 runs (210 to 211 atoms): 133 to 664 s each on 16 vCPUs (AMD EPYC, Intel Xeon).", "r²SCAN relaxation, 12 runs (210 to 211 atoms): 11 to 23 s each on one H200.", "r²SCAN single point, with a search for lower electronic states, in the DFT code, in which at least one calculation stopped for want of memory (210 atoms): 1,016 s on 16 vCPUs (AMD EPYC).", "r²SCAN single point, with a search for lower electronic states, in the DFT code, 11 runs (210 to 211 atoms): 36 to 66 s each on one H200.", "PBEsol single point, with a search for lower electronic states, in the DFT code, 5 runs (210 to 211 atoms): 24 to 48 s each on one H200.", "RPBE single point, with a search for lower electronic states, in the DFT code, 5 runs (210 to 211 atoms): 25 to 47 s each on one H200.", "r²SCAN relaxation (433 atoms): 22 s on one H100.", "r²SCAN single point, with a search for lower electronic states, in the DFT code, 2 runs (432 to 433 atoms): 53 to 78 s each on one H100.", "PBEsol single point, with a search for lower electronic states, in the DFT code, 2 runs (432 to 433 atoms): 24 to 39 s each on one H100.", "RPBE single point, with a search for lower electronic states, in the DFT code, 2 runs (432 to 433 atoms): 36 to 43 s each on one H100."]}